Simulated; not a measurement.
{"series": "Ions by the loss of OH2 from MCp(CO)(OH2), in the gas", "what_changes": "the central atom, M", "about": "These values are gathered from the members' own records, and the series may have further members that aren't given here. A pair of members is compared in the methods that have both. The methods disagree on it if two put it in opposite orders, each by more than any stated margin, and it's otherwise too close to tell if one is within that margin. Signs are counted likewise. A percentage is null where the mean size is within the margin. Agreement between methods doesn't show that they're right.", "quantities": [{"quantity": "the threshold at 0 K of dissociative ionisation, in eV", "methods_and_checks": ["A threshold is the least energy that an electron has to bring for the parts at rest, with no barrier or resonance calculated, and a negative one means that the step gives out energy. Single points in PySCF, in a triple-zeta basis with diffuse functions (quadruple zeta for CCSD(T)), on ωB97X-D3(BJ) structures, with a shared spin–orbit shift and, unless the value is vertical, zero-point energy. A member may never have been made. Each ion has the lowest form that any start reached. Other isomers weren't searched for, and may lie lower. The check that follows covers only the members that are marked as within it. On 16 measured thresholds of dissociative ionisation (of halomethanes, three hydrides and three carbonyls), ωB97M-V is off by a mean of 0.25 eV (2.1%), which passes the limit of 3% that was set beforehand, as do its trends."], "members": [{"member": "e⁻ + MnCp(CO)(OH2) → MnCp(CO)⁺ + H2O + 2 e⁻", "note": "The methods disagree on the spin of MnCp(CO)(OH2): the triplet is lower in r²SCAN-D4, by up to 0.25 eV. The relaxed MnCp(CO)(OH2) is taken as the quintet in every method. In the reference determinant of B2GP-PLYP-D3(BJ), MnCp(CO)(OH2) is a mixture of spins (⟨S²⟩ is 6.77, against 6.00 for a pure quintet), which makes B2GP-PLYP-D3(BJ) less sure.", "ωB97M-V": 6.4, "PBE0-D3(BJ)": 6.44, "r²SCAN-D4": 6.66, "B2GP-PLYP-D3(BJ)": 6.14}, {"member": "e⁻ + CoCp(CO)(OH2) → CoCp(CO)⁺ + H2O + 2 e⁻", "note": "The methods disagree on the spin of CoCp(CO)(OH2): the singlet is lower in B2GP-PLYP-D3(BJ), by up to 0.37 eV. The relaxed CoCp(CO)(OH2) is taken as the triplet in every method. The methods disagree on the spin of CoCp(CO)⁺: the doublet is lower in r²SCAN-D4, by up to 0.11 eV. The relaxed CoCp(CO)⁺ is taken as the quartet in every method. Its own record has more doubts.", "ωB97M-V": 7.5, "PBE0-D3(BJ)": 7.54, "r²SCAN-D4": 7.88, "B2GP-PLYP-D3(BJ)": 7.43}, {"member": "e⁻ + RhCp(CO)(OH2) → RhCp(CO)⁺ + H2O + 2 e⁻", "ωB97M-V": 7.48, "PBE0-D3(BJ)": 7.49, "r²SCAN-D4": 7.64, "B2GP-PLYP-D3(BJ)": 7.68}, {"member": "e⁻ + IrCp(CO)(OH2) → IrCp(CO)⁺ + H2O + 2 e⁻", "ωB97M-V": 7.72, "PBE0-D3(BJ)": 7.74, "r²SCAN-D4": 7.84, "B2GP-PLYP-D3(BJ)": 7.88}], "agreement": {"margin": 0.05, "all methods": {"on_each_member's_sign": {"agree": 4, "disagree": 0}, "on_each_pair's_order": {"agree": 4, "disagree": 1, "too_close_to_tell": 1}}, "PBE0-D3(BJ) against ωB97M-V": {"on_each_member's_sign": {"agree": 4, "disagree": 0}, "on_each_pair's_order": {"agree": 5, "disagree": 0, "too_close_to_tell": 1}, "mean_difference": 0.0275, "mean_absolute_difference_as_percent_of_the_mean_size": 0.4, "mean_absolute_difference_in_changes_between_members_as_percent_of_their_mean_size": 2.8}, "r²SCAN-D4 against ωB97M-V": {"on_each_member's_sign": {"agree": 4, "disagree": 0}, "on_each_pair's_order": {"agree": 4, "disagree": 0, "too_close_to_tell": 2}, "mean_difference": 0.23, "mean_absolute_difference_as_percent_of_the_mean_size": 3.2, "mean_absolute_difference_in_changes_between_members_as_percent_of_their_mean_size": 22.1}, "B2GP-PLYP-D3(BJ) against ωB97M-V": {"on_each_member's_sign": {"agree": 4, "disagree": 0}, "on_each_pair's_order": {"agree": 5, "disagree": 0, "too_close_to_tell": 1}, "mean_difference": 0.0075, "mean_absolute_difference_as_percent_of_the_mean_size": 2.4, "mean_absolute_difference_in_changes_between_members_as_percent_of_their_mean_size": 40.5}}}, {"quantity": "the threshold at 0 K of dissociative attachment, with the electron on what remains, in eV", "methods_and_checks": ["A threshold is the least energy that an electron has to bring for the parts at rest, with no barrier or resonance calculated, and a negative one means that the step gives out energy. Single points in PySCF, in a triple-zeta basis with diffuse functions (quadruple zeta for CCSD(T)), on ωB97X-D3(BJ) structures, with a shared spin–orbit shift and, unless the value is vertical, zero-point energy. A member may never have been made. Each ion has the lowest form that any start reached. Other isomers weren't searched for, and may lie lower. Thresholds of attachment aren't checked against measurements."], "members": [{"member": "e⁻ + MnCp(CO)(OH2) → MnCp(CO)⁻ + H2O", "note": "The methods disagree on the spin of MnCp(CO)(OH2): the triplet is lower in r²SCAN-D4, by up to 0.25 eV. The relaxed MnCp(CO)(OH2) is taken as the quintet in every method. In the reference determinant of B2GP-PLYP-D3(BJ), MnCp(CO)(OH2) is a mixture of spins (⟨S²⟩ is 6.77, against 6.00 for a pure quintet), which makes B2GP-PLYP-D3(BJ) less sure. Its own record has more doubts.", "ωB97M-V": -0.2, "PBE0-D3(BJ)": -0.36, "r²SCAN-D4": -0.64, "B2GP-PLYP-D3(BJ)": -0.17}, {"member": "e⁻ + CoCp(CO)(OH2) → CoCp(CO)⁻ + H2O", "note": "The methods disagree on the spin of CoCp(CO)(OH2): the singlet is lower in B2GP-PLYP-D3(BJ), by up to 0.37 eV. The relaxed CoCp(CO)(OH2) is taken as the triplet in every method. In the reference determinant of B2GP-PLYP-D3(BJ), CoCp(CO)(OH2) is a mixture of spins (⟨S²⟩ is 2.46, against 2.00 for a pure triplet), which makes B2GP-PLYP-D3(BJ) less sure. Its own record has more doubts.", "ωB97M-V": -0.52, "PBE0-D3(BJ)": -0.54, "r²SCAN-D4": -0.76, "B2GP-PLYP-D3(BJ)": -0.67}, {"member": "e⁻ + RhCp(CO)(OH2) → RhCp(CO)⁻ + H2O", "ωB97M-V": -0.71, "PBE0-D3(BJ)": -0.78, "r²SCAN-D4": -0.82, "B2GP-PLYP-D3(BJ)": -0.85}, {"member": "e⁻ + IrCp(CO)(OH2) → IrCp(CO)⁻ + H2O", "ωB97M-V": -0.69, "PBE0-D3(BJ)": -0.76, "r²SCAN-D4": -0.85, "B2GP-PLYP-D3(BJ)": -0.82}], "agreement": {"margin": 0.05, "all methods": {"on_each_member's_sign": {"agree": 4, "disagree": 0}, "on_each_pair's_order": {"agree": 5, "disagree": 0, "too_close_to_tell": 1}}, "PBE0-D3(BJ) against ωB97M-V": {"on_each_member's_sign": {"agree": 4, "disagree": 0}, "on_each_pair's_order": {"agree": 5, "disagree": 0, "too_close_to_tell": 1}, "mean_difference": -0.08, "mean_absolute_difference_as_percent_of_the_mean_size": 15.1, "mean_absolute_difference_in_changes_between_members_as_percent_of_their_mean_size": 24.7}, "r²SCAN-D4 against ωB97M-V": {"on_each_member's_sign": {"agree": 4, "disagree": 0}, "on_each_pair's_order": {"agree": 5, "disagree": 0, "too_close_to_tell": 1}, "mean_difference": -0.237, "mean_absolute_difference_as_percent_of_the_mean_size": 44.8, "mean_absolute_difference_in_changes_between_members_as_percent_of_their_mean_size": 62.9}, "B2GP-PLYP-D3(BJ) against ωB97M-V": {"on_each_member's_sign": {"agree": 4, "disagree": 0}, "on_each_pair's_order": {"agree": 5, "disagree": 0, "too_close_to_tell": 1}, "mean_difference": -0.0975, "mean_absolute_difference_as_percent_of_the_mean_size": 21.2, "mean_absolute_difference_in_changes_between_members_as_percent_of_their_mean_size": 32.4}}}]}